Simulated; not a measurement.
{"series": "desorption of a group V dimer, as the face changes (reaction: 2 As (top layer) → As₂(g) + a dimer vacancy; crystal: GaAs; cover of the other sites: none; strain: strained by −3.0% in its plane; at the two atoms of one dimer (bare As and bare As))", "what_changes": "the face", "about": "These values are gathered from the members' own records, and the series may have further members that aren't given here. A pair of members is compared in the methods that have both. The methods disagree on it if two put it in opposite orders, each by more than any stated margin, and it's otherwise too close to tell if one is within that margin. Signs are counted likewise. A percentage is null where the mean size is within the margin. Agreement between methods doesn't show that they're right.", "quantities": [{"quantity": "the reaction energy, in eV", "methods_and_checks": ["Plane-wave PAW DFT on slabs in the DFT code, with no zero-point terms. A learned potential proposed the structures, r²SCAN+rVV10 converged them, and any other method is a single point on those. This sort of step hasn't been checked against measurements. Where 17 of our saddles' energies from the gas were set against experiments, mostly for small molecules on silicon and metals, r²SCAN+rVV10 was off by 0.38 eV on average (70% of their mean size), and too low in 16. On the same structures the error was 0.30 eV (55%) in rev-vdW-DF2, 0.28 eV (51%) in RPBE. RPBE has no dispersion term, so can put a state that dispersion binds, as it does a large adsorbed molecule, far too high. The methods' agreement is therefore also counted without it."], "members": [{"member": "(001)-c(4×4)β", "note": "Its own record lists a doubt.", "r²SCAN+rVV10": 4.9, "HSE06-D3(BJ)": 5.52, "rev-vdW-DF2": 4.45, "RPBE": 3.78}, {"member": "(001)-β2(2×4)", "note": "Its own record lists a doubt.", "r²SCAN+rVV10": 3.52, "HSE06-D3(BJ)": 3.92, "rev-vdW-DF2": 3.0, "RPBE": 2.38, "ωB97M-V": 3.47}], "agreement": {"margin": 0.03, "all methods but RPBE": {"on_each_member's_sign": {"agree": 2, "disagree": 0}, "on_each_pair's_order": {"agree": 1, "disagree": 0}}, "all methods": {"on_each_member's_sign": {"agree": 2, "disagree": 0}, "on_each_pair's_order": {"agree": 1, "disagree": 0}}, "HSE06-D3(BJ) against r²SCAN+rVV10": {"on_each_member's_sign": {"agree": 2, "disagree": 0}, "on_each_pair's_order": {"agree": 1, "disagree": 0}, "mean_difference": 0.51, "mean_absolute_difference_as_percent_of_the_mean_size": 12.1, "mean_absolute_difference_in_changes_between_members_as_percent_of_their_mean_size": 15.9}, "rev-vdW-DF2 against r²SCAN+rVV10": {"on_each_member's_sign": {"agree": 2, "disagree": 0}, "on_each_pair's_order": {"agree": 1, "disagree": 0}, "mean_difference": -0.485, "mean_absolute_difference_as_percent_of_the_mean_size": 11.5, "mean_absolute_difference_in_changes_between_members_as_percent_of_their_mean_size": 5.1}, "RPBE against r²SCAN+rVV10": {"on_each_member's_sign": {"agree": 2, "disagree": 0}, "on_each_pair's_order": {"agree": 1, "disagree": 0}, "mean_difference": -1.13, "mean_absolute_difference_as_percent_of_the_mean_size": 26.8, "mean_absolute_difference_in_changes_between_members_as_percent_of_their_mean_size": 1.4}}}]}